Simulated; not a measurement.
{"formula": "Li2HfPd2", "space_group": "I4/mmm", "property": "optical response and colour of a metal", "method": {"name": "r²SCAN", "program": "dft", "known_error": "In our tests on 21 metals, its reflectance near 633 nm missed the measured one by 4 percentage points in the median, but by 19 to 28 in copper, TiN and AuAl₂, and in an earlier test by 38 in VN."}, "notes": ["The spectrum is that of independent particles, without local fields or spin–orbit coupling. The free electrons' damping isn't calculated, but taken as 0.1 eV. The transitions between bands are smeared by 0.1 eV, and their lifetimes, which would smooth peaks and dips, are left out.", "A reflectance is a flat surface's at normal incidence, and the colour is that of its mirror reflection in daylight. They and ε are means over polarisations. The film is free-standing and has that mean ε, and the sunlight is AM1.5G. The sphere is far smaller than the wavelength, and a value for a range is a mean over photon energy.", "The lowest plasmon is taken as the first energy at which ε₁ rises through zero with an ε₂ under 2, or under 5 if that zero is sharp. The strongest peak of energy loss can lie far higher. Over 8 eV ε₁ often grazes zero, so the plasmon can be many eV wide, and another zero could have counted. Its energy hasn't been tested against measurement."], "values": {"unscreened_plasma_energy_of_free_electrons_eV": 4.9, "least_unscreened_plasma_energy_over_polarisations_eV": 4.3, "polarisation_of_plasmon_and_onset": "across c", "lowest_plasmon_eV": 9.84, "interband_onset_eV": null, "reflectance_percent": {"450 nm": 34, "550 nm": 53, "633 nm": 58, "650 nm": 59}, "permittivity_at_633_nm": {"ε1": -4.6, "ε2": 11}, "interband_ε2": {"0.5 eV": 28, "0.75 eV": 29, "1 eV": 31, "1.25 eV": 22, "1.5 eV": 14, "2 eV": 11, "3 eV": 7.5, "5 eV": 6.6}, "plasmonic_quality_−ε1/ε2_at_633_nm": 0.41, "colour_CIELAB": {"L*": 77, "a*": 0, "b*": 19, "C*": 19}, "sunlight_absorbed_by_an_opaque_piece_percent": 41, "daylight_through_a_10_nm_film_percent": 42, "width_of_hyperbolic_range_eV": 0.0, "absorption_of_a_small_sphere_in_water_um2_per_um3": {"400 to 700 nm": 27, "700 to 1350 nm": 6.6}, "mean_interband_ε2_from_800_to_2500_nm": 25}, "structure": {"cell": {"a": 3.286, "c": 15.003}, "sites": [["Li", "4e", 0, 0, 0.2026], ["Hf", "2a", 0, 0, 0], ["Pd", "4e", 0, 0, 0.3995]], "relaxed_in": "r²SCAN", "starting_structure": "a guess, made by putting other elements into another crystal's structure, and relaxing or resizing it with learned potentials"}, "ground_state": {"method": "r²SCAN", "program": "dft", "energy_above_hull_meV_per_atom": 0, "magnetic_order": "none"}, "notes_on_the_results": {"notes": ["The free electrons' plasma energy is 4.90 eV (5.2 across c and 4.3 along c). The plasmon is given for light polarised across c, where the crystal conducts best. That polarisation's ε₁ first rises through zero at 2.67 eV, but with an ε₂ of 4.8 that is too damped to count as a plasmon. With such a loss a zero counts only if its width is under a fifth of its energy, and this one's width is 0.88 eV. The lowest zero that is sharp, or has little loss, is the plasmon at 9.84 eV.", "Up to 8 eV, the mean ε₂ of the transitions between bands has a local peak of 8.3 at 5.9 eV. For light polarised across c, the ε₂ of the transitions between bands is already over 1 at 0.3 eV, the lowest energy that is looked at, so no onset is given. A clear window, in which it stays under 1 just above the plasmon, is looked for only where the plasmon lies under 5 eV.", "At 633 nm, by axis, ε is −8.3 + 9.5i across c and 2.7 + 15i along c. Depending on the polarisation, it reflects 65% across c and 46% along c, a contrast of 19 points.", "Between 0.5 and 5 eV, a small sphere of it in water absorbs with its most prominent peak at 2.48 eV, where its cross-section for each volume is 38 μm² per μm³ and ε is −2.1 + 5.2i for the polarisation that absorbs most. By 5 eV that cross-section has risen further, to 67. The sphere's plasmon needs ε₁ near −3.5 and a small ε₂.", "From 1.51 eV to 2.50 eV, ε₁ is negative for one polarisation and positive for another, and that is the widest of several such stretches. But to count as hyperbolic it has to be larger in size than ε₂ in both, and no such range is 0.05 eV wide. Within that stretch it comes nearest at 1.80 eV, where ε is −10 + 11i across c and 3.0 + 14i along c."]}, "run_times": {"this_property": ["r²SCAN single point with independent-particle optics (5 atoms, 800 k-points, 400-point k-mesh for the optics, 75 bands, k·p interpolation between the k-points): 40 s on 4 vCPUs (Intel Xeon)."]}}